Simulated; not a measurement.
{"series": "Capture at the (+1/0) level of Ga_i in β-Ga₂O₃, alone and with a neighbouring defect", "what_changes": "the neighbour", "about": "These values are gathered from the members' own records, and the series may have further members that aren't given here. A pair of members is compared in the methods that have both. The methods disagree on it if two put it in opposite orders, each by more than any stated margin, and it's otherwise too close to tell if one is within that margin. Signs are counted likewise. A percentage is null where the mean size is within the margin. Agreement between methods doesn't show that they're right.", "quantities": [{"quantity": "the level above the valence band, in eV", "methods_and_checks": ["DFT, in supercells of 120 to 224 sites, with the screened hybrid HSE06, r²SCAN with 1/ε∞ of exact exchange (DD-r²SCAN), the middle-range hybrid HISS and plain r²SCAN. Each has its own band edges and its own curves, along the line between the two charges' minima. A small v is a vacancy. HSE06's levels passed their lab check, missing 55 measured ones, mostly in Si, Ge and GaN, by 0.13 eV on average (10% of the gap), while HISS's and r²SCAN's failed it. HSE06's differences within a host missed by 0.14 eV, nearly their own mean size, its only three in oxides were about 0.4 eV too shallow, and no gate oxide or silicon nitride was checked."], "members": [{"member": "N_O–Ga_i", "note": "It lies on site 3 of O's 3 kinds (3 Ga at a mean 1.87 Å in the crystal). +1 is never the stable charge.", "HSE06": 3.69, "DD-r²SCAN": 4.44, "HISS": 4.3, "r²SCAN": 2.85}, {"member": "Mg_Ga–Ga_i", "note": "It lies on site 2 of Ga's 2 kinds (6 O at a mean 2.00 Å in the crystal). +1 is never the stable charge. Its own record has further notes.", "HSE06": 3.85, "r²SCAN": 2.97}, {"member": "Ca_Ga–Ga_i", "note": "It lies on site 2 of Ga's 2 kinds (6 O at a mean 2.00 Å in the crystal). +1 is never the stable charge.", "HSE06": 3.7, "DD-r²SCAN": 4.52, "HISS": 4.41, "r²SCAN": 2.82}], "agreement": {"margin": 0.03, "all methods": {"on_each_member's_sign": {"agree": 3, "disagree": 0}, "on_each_pair's_order": {"agree": 2, "disagree": 0, "too_close_to_tell": 1}}, "r²SCAN against HSE06": {"on_each_member's_sign": {"agree": 3, "disagree": 0}, "on_each_pair's_order": {"agree": 2, "disagree": 0, "too_close_to_tell": 1}, "mean_difference": -0.867, "mean_absolute_difference_as_percent_of_the_mean_size": 23.1, "mean_absolute_difference_in_changes_between_members_as_percent_of_their_mean_size": 25.0}, "DD-r²SCAN against HSE06": {"on_each_member's_sign": {"agree": 2, "disagree": 0}, "on_each_pair's_order": {"agree": 0, "disagree": 0, "too_close_to_tell": 1}, "mean_difference": 0.785, "mean_absolute_difference_as_percent_of_the_mean_size": 21.2, "mean_absolute_difference_in_changes_between_members_as_percent_of_their_mean_size": null}, "HISS against HSE06": {"on_each_member's_sign": {"agree": 2, "disagree": 0}, "on_each_pair's_order": {"agree": 0, "disagree": 0, "too_close_to_tell": 1}, "mean_difference": 0.66, "mean_absolute_difference_as_percent_of_the_mean_size": 17.9, "mean_absolute_difference_in_changes_between_members_as_percent_of_their_mean_size": null}}}, {"quantity": "the mean of the two charges' relaxation energies, in eV", "methods_and_checks": ["DFT, in supercells of 120 to 224 sites, with the screened hybrid HSE06, r²SCAN with 1/ε∞ of exact exchange (DD-r²SCAN), the middle-range hybrid HISS and plain r²SCAN. Each has its own band edges and its own curves, along the line between the two charges' minima. A small v is a vacancy. These missed their lab check: 20 in HSE06, mostly in GaN, were too large by 0.17 eV on average (53% of their mean), as an offset and not a factor, though changes within a host were good to 28%."], "members": [{"member": "N_O–Ga_i", "note": "It lies on site 3 of O's 3 kinds (3 Ga at a mean 1.87 Å in the crystal). +1 is never the stable charge. HSE06's and r²SCAN's rest on an extended curve.", "HSE06": 1.29, "DD-r²SCAN": 1.45, "HISS": 1.58, "r²SCAN": 1.17}, {"member": "Mg_Ga–Ga_i", "note": "It lies on site 2 of Ga's 2 kinds (6 O at a mean 2.00 Å in the crystal). +1 is never the stable charge. Its own record has further notes. HSE06's and r²SCAN's rest on an extended curve.", "HSE06": 1.11, "r²SCAN": 0.98}, {"member": "Ca_Ga–Ga_i", "note": "It lies on site 2 of Ga's 2 kinds (6 O at a mean 2.00 Å in the crystal). +1 is never the stable charge. HSE06's and r²SCAN's rest on an extended curve.", "HSE06": 1.16, "DD-r²SCAN": 1.29, "r²SCAN": 0.96}]}, {"quantity": "the classical barrier to capturing an electron, in eV, where the level is in the gap and the curves give one under 2.5", "methods_and_checks": ["DFT, in supercells of 120 to 224 sites, with the screened hybrid HSE06, r²SCAN with 1/ε∞ of exact exchange (DD-r²SCAN), the middle-range hybrid HISS and plain r²SCAN. Each has its own band edges and its own curves, along the line between the two charges' minima. A small v is a vacancy. These missed their lab check: half of 16 in HSE06 were 0.12 to 2.3 eV where the measured activation energy is under 0.09, so a high one doesn't show that the real capture is slow."], "members": [{"member": "N_O–Ga_i", "note": "It lies on site 3 of O's 3 kinds (3 Ga at a mean 1.87 Å in the crystal). +1 is never the stable charge. r²SCAN's rests on an extended curve.", "DD-r²SCAN": 0.02, "HISS": 0.05}, {"member": "Mg_Ga–Ga_i", "note": "It lies on site 2 of Ga's 2 kinds (6 O at a mean 2.00 Å in the crystal). +1 is never the stable charge. Its own record has further notes. r²SCAN's rests on an extended curve."}, {"member": "Ca_Ga–Ga_i", "note": "It lies on site 2 of Ga's 2 kinds (6 O at a mean 2.00 Å in the crystal). +1 is never the stable charge. HSE06's rests on an extended curve.", "HSE06": 0.08, "DD-r²SCAN": 0.01, "HISS": 0.03}]}, {"quantity": "the classical barrier to capturing a hole, in eV, where the level is in the gap and the curves give one under 2.5", "methods_and_checks": ["DFT, in supercells of 120 to 224 sites, with the screened hybrid HSE06, r²SCAN with 1/ε∞ of exact exchange (DD-r²SCAN), the middle-range hybrid HISS and plain r²SCAN. Each has its own band edges and its own curves, along the line between the two charges' minima. A small v is a vacancy. These missed their lab check: half of 16 in HSE06 were 0.12 to 2.3 eV where the measured activation energy is under 0.09, so a high one doesn't show that the real capture is slow."], "members": [{"member": "N_O–Ga_i", "note": "It lies on site 3 of O's 3 kinds (3 Ga at a mean 1.87 Å in the crystal). +1 is never the stable charge."}, {"member": "Mg_Ga–Ga_i", "note": "It lies on site 2 of Ga's 2 kinds (6 O at a mean 2.00 Å in the crystal). +1 is never the stable charge. Its own record has further notes."}, {"member": "Ca_Ga–Ga_i", "note": "It lies on site 2 of Ga's 2 kinds (6 O at a mean 2.00 Å in the crystal). +1 is never the stable charge."}]}]}